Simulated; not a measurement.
{"formula": "ScPtAu2", "space_group": "I-4m2", "property": "Bader charges", "method": {"name": "r²SCAN, with Bader's analysis of the density", "program": "our DFT code", "known_error": "In our tests on over 100 crystals, our DFT code's and VASP's mean charges of an element differed by 0.01 e in the median, and by about 0.3 e at most, in perchlorates, where our DFT code's match a calculation with all the electrons."}, "notes": ["A Bader charge is not an oxidation state: in a salt it's usually smaller, and in an alloy it also counts how the atoms share the space.", "Our own script averages the atoms' charges, and gives any maximum of the density on a bond between two like atoms of a non-metal or metalloid to those atoms.", "Electrons between the atoms, as in an electride, count as an atom's unless the density has a maximum there.", "The values leave out spin–orbit coupling."], "structure": {"cell": {"a": 4.035, "c": 8.366}, "sites": [["Sc", "2a", 0, 0, 0], ["Pt", "2c", 0, 0.5, 0.25], ["Au", "2b", 0, 0, 0.5], ["Au", "2d", 0, 0.5, 0.75]], "relaxed_in": "r²SCAN", "starting_structure": "a calculated one from the Alexandria database"}, "values": {"mean_charges_e": {"Sc": 1.71, "Pt": -0.69, "Au": -0.51}, "mean_basin_volumes_Å3": {"Sc": 9.8, "Pt": 19.8, "Au": 19.2}}, "ground_state": {"method": "r²SCAN", "program": "our DFT code", "energy_above_hull_meV_per_atom": 41, "magnetic_order": "none"}, "run_times": {"this_property": ["Our DFT code, r²SCAN single point with Bader charges (4 atoms, 3,200 k-points): 51 s on 4 vCPUs (Intel Xeon)."]}}